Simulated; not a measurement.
{"formula": "MgO2", "space_group": "Pa-3", "property": "point defect", "of": {"defect": "C on O's site"}, "method": {"name": "HSE06 supercell at one k-point, with the atoms held where r²SCAN left them after a search in PBEsol, and corrected for its size", "program": "VASP 6.6.1, with our DFT code for the band gap and the permittivities, and pydefect 0.10.1 for the correction", "known_error": "Only two deep acceptors' levels were checked, which were 0.06 and 0.13 eV deeper than measured; it binds localised holes less deeply than our study in r²SCAN, by up to 2 eV in the widest gaps."}, "notes": ["Only the nearest neighbours are listed, so longer bonds may be left out.", "The remaining notes are on the crystal's structure and ground state.", "The gap in r²SCAN is typically 20 to 30% too narrow, by our tests."], "caution": "Some of these results are doubtful; see the notes after them.", "structure": {"cell": {"a": 4.834}, "sites": [["Mg", "4a", 0, 0, 0], ["O", "8c", 0.4112, 0.4112, 0.4112]], "relaxed_in": "r²SCAN", "starting_structure": "a calculated one from the Materials Project"}, "values": {"host_band_gap_eV": 6.36, "stable_charges": null, "transition_levels": [{"charges": "+2/+1", "above_valence_band_eV": 0.56, "below_conduction_band_eV": 5.79}, {"charges": "+1/0", "above_valence_band_eV": null, "below_conduction_band_eV": null}, {"charges": "0/-2", "above_valence_band_eV": null, "below_conduction_band_eV": null}]}, "ground_state": {"method": "r²SCAN", "program": "our DFT code", "energy_above_hull_meV_per_atom": 121, "magnetic_order": "none"}, "notes_on_the_results": {"notes": ["Charges from +2 to −2 were calculated, in a supercell of 96 atoms whose images lie 9.7 Å apart. There, at one mean-value k-point, away from Γ, VASP relaxed 16 defect structures with PBEsol, and then, with r²SCAN, the best at each charge that the defect held. A relaxation stops, often at its first step in the second functional, once it is predicted to gain under 4 meV more in the first or 8 meV in the second, and that gain is counted. One that runs out of steps may have up to 50 meV left. The size correction (after Kumagai and Oba) uses a static permittivity of 6.3.", "VASP then ran HSE06 on five of the defect's structures and on the perfect cell, with the atoms held. Those are the states that were stable in r²SCAN or might become so, and the hybrid hasn't tested any other charge. The valence-band top is the perfect cell's highest level, moved by r²SCAN's step from its k-point to the true top, and the gap of 6.4 eV is HSE06's by our DFT code.", "The study in r²SCAN has these doubts. The closed shell at a charge of 0 came out unstable beside a stable open one, from whose structure it wasn't started. So a lower form or spin of it may have been missed, and its energy and levels aren't settled. By this method a hole also traps itself in the perfect crystal, by 1.03 eV, so no more than the rest of its depth binds it to the defect. The hybrid ran only on its structures, so a level beside a charge of 0 isn't settled here either.", "As the Fermi level rises through the gap, the defect's charge seems to go from +2 to +1, then 0, then −2. (+2/+1) lies 0.56 eV above the valence-band top and 5.79 eV below the conduction-band bottom. (+1/0) isn't settled, and came out 1.31 eV above the valence-band top and 5.04 eV below the conduction-band bottom. (0/−2) isn't settled, and came out 1.67 eV above the valence-band top and 4.68 eV below the conduction-band bottom. It takes more than one electron at once (negative U), and there the charge −1 lies 0.14 eV higher.", "Counting from the valence-band top, the study from r²SCAN's energies, in the same gap, has (+2/+1) at 0.66 eV; (+1/−1) unsettled at 1.24 eV; (−1/−2) at 2.35 eV. That study's energy at a charge of −1 isn't plain r²SCAN's, whose self-interaction tends to spread a carrier. The trapped hole's energy is taken from its orbital, as calculated in the same structure without that carrier. Not all of that study's levels are settled.", "At a charge of −2, it has 4 O at 1.38 Å, where O had 1 O at 1.49 Å, and lies 0.7 Å off the site, and 3 O atoms have moved 1.6 Å towards the defect's site. At a charge of 0, it has 2 O at 1.30 Å, where O had 1 O at 1.49 Å, and lies 0.5 Å off the site, and one O atom has moved 1.7 Å towards the defect's site. At a charge of +1, with one unpaired electron and 62% of the atoms' spin on one C and one O, it has 2 O at 1.25 Å, where O had 1 O at 1.49 Å, and lies 0.8 Å off the site, and one O atom has moved 2.7 Å towards the defect's site. At a charge of +2, it has 2 O at 1.21 Å, where O had 1 O at 1.49 Å, and lies 0.9 Å off the site, and one O atom has moved 3.1 Å towards the defect's site.", "At a charge of +2, HSE06 leaves a force of 1.6 eV/Å, net of any in the perfect cell, on an atom, so that state might gain up to some tenths of an eV by relaxing. With self-interaction taken out, the study in r²SCAN traps a hole 2.35 eV from the valence-band top, at a charge of −1. Methods can differ by half an eV or more on such a carrier, even on one structure.", "In the study in r²SCAN, the last hole at a charge of +2 is bound hardly more deeply, if at all, than one that traps itself in the perfect crystal, which gains 1.03 eV with its self-interaction avoided. So it may belong or pass to the host, and that charge may not be stable. HSE06 often makes so wide a gap too narrow, by a few tenths of an eV or, in the widest, by over 2 eV, so levels may lie further from one edge or both than is given, and one just inside the true gap may be missed."]}, "run_times": {"this_property": ["Our DFT code, r²SCAN single point (12 atoms, 5×5×5 k-mesh): 5 s on 4 vCPUs (AMD EPYC).", "Our DFT code, HSE06 single point with band energies (12 atoms, 54 k-points, bands at 2 k-points): 20 s on 16 vCPUs (AMD EPYC).", "Our DFT code, r²SCAN single point with band energies (12 atoms, 250 k-points, bands at 4 k-points): 7 s on 4 vCPUs (AMD EPYC).", "Our DFT code, r²SCAN DFPT Γ-point phonons, permittivity and Born charges with their ground state (12 atoms, 5×5×5 k-mesh, further k-points of its own for the field's response): 13 s on 16 vCPUs (AMD EPYC).", "pydefect, finite-size charge corrections, 29 runs: 1 to 6 s each on 4 vCPUs, summing to 72 s.", "Its runs, timed or not, include those on the perfect crystal, and the semilocal search for the defect's structures."]}}